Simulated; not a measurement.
{"formula": "La8Ag2Au", "space_group": "C2/m", "property": "Bader charges", "method": {"name": "r²SCAN, with Bader's analysis of the density", "program": "our DFT code", "known_error": "In our tests on over 100 crystals, our DFT code's and VASP's mean charges of an element differed by 0.01 e in the median, and by about 0.3 e at most, in perchlorates, where our DFT code's match a calculation with all the electrons."}, "notes": ["Sites are numbered by element in the order of the structure's list, and are given only where an element's atoms differ by 0.05 e or more.", "A Bader charge is not an oxidation state: in a salt it's usually smaller, and in an alloy it also counts how the atoms share the space.", "Our own script averages the atoms' charges, and gives any maximum of the density on a bond between two like atoms of a non-metal or metalloid to those atoms.", "Electrons between the atoms, as in an electride, count as an atom's unless the density has a maximum there.", "The values leave out spin–orbit coupling."], "values": {"mean_charges_e": {"La": 0.72, "Ag": -1.8, "Au": -2.12}, "charges_of_unlike_sites_e": {"La1": 0.49, "La2": 0.96, "La3": 0.58, "La4": 0.82}, "mean_basin_volumes_Å3": {"La": 30.4, "Ag": 34.7, "Au": 37.6}}, "structure": {"cell": {"a": 19.196, "b": 5.389, "c": 7.159, "beta": 108.75}, "sites": [["La", "4i", 0.0888, 0, 0.4675], ["La", "4i", 0.1691, 0, 0.0106], ["La", "4i", 0.2991, 0, 0.6623], ["La", "4i", 0.48, 0, 0.2172], ["Ag", "4i", 0.3285, 0, 0.2622], ["Au", "2a", 0, 0, 0]], "relaxed_in": "r²SCAN", "starting_structure": "a calculated one from the Alexandria database"}, "ground_state": {"method": "r²SCAN", "program": "our DFT code", "energy_above_hull_meV_per_atom": 20, "magnetic_order": "none"}, "run_times": {"this_property": ["Our DFT code, r²SCAN single point with Bader charges (11 atoms, 240 k-points): 20 s on 16 vCPUs (AMD EPYC)."]}}